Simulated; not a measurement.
{"formula": "AgBiGeTe3", "space_group": "P2_1/m", "property": "electric field gradients and quadrupole couplings", "method": {"name": "r²SCAN+rVV10", "program": "dft", "known_error": "These runs use's own PAW data, which differ from the ground state's."}, "notes": ["Spin–orbit coupling is left out, which can move the gradients at and beside Bi and Te. In our tests it moved some heavy elements' by next to nothing, and Bi's in Bi₂Se₃ by over half.", "The remaining notes are on the crystal's structure and ground state.", "r²SCAN+rVV10 puts Cu's and Ag's filled d levels too high, so such a compound's gap is typically 0.6 to 1.1 eV too narrow, and can close."], "caution": "Some of these results are doubtful; see the notes after them.", "values": {"sites": {"Ag": {"Vzz_1e21_V_per_m2": -3.01, "asymmetry": 0.45}, "Bi": {"Vzz_1e21_V_per_m2": 9.77, "asymmetry": 0.45, "Vzz_axis": "at 75° to its shortest bond (to Te)", "isotope": "209Bi", "quadrupole_coupling_size_MHz": 99.7, "highest_NQR_line_MHz": 16.3}, "Ge": {"Vzz_1e21_V_per_m2": -1.09, "asymmetry": 0.13, "isotope": "73Ge", "quadrupole_coupling_size_MHz": 5.16, "highest_NQR_line_MHz": 0.86}, "Te1": {"Vzz_1e21_V_per_m2": -16.4, "asymmetry": 0.34}, "Te2": {"Vzz_1e21_V_per_m2": -13.5, "asymmetry": 0.07}, "Te3": {"Vzz_1e21_V_per_m2": -8.62, "asymmetry": 0.0}}}, "structure": {"cell": {"a": 8.712, "b": 4.192, "c": 9.696, "beta": 103.05}, "sites": [["Ag", "2e", 0.0725, 0.25, 0.087], ["Bi", "2e", 0.2142, 0.25, 0.7591], ["Ge", "2e", 0.6834, 0.25, 0.6228], ["Te", "2e", 0.1022, 0.25, 0.3791], ["Te", "2e", 0.5657, 0.25, 0.3314], ["Te", "2e", 0.7305, 0.25, 0.9908]], "relaxed_in": "r²SCAN+rVV10", "starting_structure": "a calculated one from the Alexandria database"}, "ground_state": {"method": "r²SCAN+rVV10", "program": "dft", "energy_above_hull_meV_per_atom": 91, "magnetic_order": "none"}, "notes_on_the_results": {"notes": ["The gradients are for atoms at rest. Vzz is the tensor's principal value of largest size. A coupling is the size of eQVzz/h, for the isotope's tabulated quadrupole moment Q (Stone, IAEA, INDC(NDS)-0833, 2021, and for Bi arXiv:2503.19488). A site's number counts its element's sites in the structure's order.", "By Löwdin's projections in the DFT code, Bi's p orbital along the axis of Vzz holds 0.85 electrons, and the two across it 0.89 each on average. These counts move charge from anions to cations, so they compare only between sites with like neighbours, and to about 0.03 electron. In our tests an imbalance of under 0.2 electron followed the gradient poorly.", "At Ag, Ge, Te1, Te2 and Te3, a coarser mesh of k-points may change the gradient by up to a quarter, or by 0.04 × 10²¹ V/m² where it is small.", "The remaining notes are on the crystal's structure and ground state.", "Another structure of this formula, one from the Materials Project in space group Imm2, lies 28 meV per atom below the crystal."]}, "run_times": {"this_property": ["r²SCAN+rVV10 single point with electric field gradients (12 atoms, 560 k-points): 92 s on 16 vCPUs (Intel Xeon).", "r²SCAN+rVV10 single point with electric field gradients on a coarser k-mesh as a check (12 atoms, 240 k-points): 2.0 min on 4 vCPUs (Intel Xeon).", "r²SCAN+rVV10 single point (12 atoms, 120 k-points): 25 s on 16 vCPUs (Intel Xeon).", "Together these used 39 vCPU-minutes."]}}